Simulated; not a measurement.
{"formula": "Sc2Pd", "space_group": "Fd-3m", "property": "electric field gradients and quadrupole couplings", "method": {"name": "r²SCAN", "program": "our DFT code", "known_error": "In our tests on 74 crystals, 83 quadrupole couplings of various elements lay typically 10% from the measured ones, and within 25% four times in five, though small ones can be far off."}, "notes": ["The gradients are for atoms at rest. Vzz is the tensor's principal value of largest size. A coupling is the size of eQVzz/h, for the isotope's tabulated quadrupole moment Q (Stone, IAEA, INDC(NDS)-0833, 2021). A site's number counts its element's sites in the structure's order.", "The gradient at Pd is what is left of large parts that cancel. In our repeats of gradients over 0.3 × 10²¹ V/m² that passed our other checks, our DFT code's and VASP's sizes differed by over a quarter at 3 of 36 sites of Pd and 12 of 55 of Pt."], "caution": "Some of these results are doubtful; see the notes after them.", "structure": {"origin_choice": 2, "cell": {"a": 12.447}, "sites": [["Sc", "16c", 0, 0, 0], ["Sc", "48f", 0.441, 0.125, 0.125], ["Pd", "32e", 0.2145, 0.2145, 0.2145]], "relaxed_in": "r²SCAN", "starting_structure": "a calculated one from the Materials Project"}, "values": {"sites": {"Sc1": {"Vzz_1e21_V_per_m2": -1.85, "asymmetry": 0.0, "Vzz_axis": "along ⟨111⟩", "isotope": "45Sc", "quadrupole_coupling_size_MHz": 9.83, "highest_NQR_line_MHz": 2.11}, "Sc2": {"Vzz_1e21_V_per_m2": -2.99, "asymmetry": 0.26, "Vzz_axis": "along ⟨110⟩ (towards a neighbouring Pd)", "isotope": "45Sc", "quadrupole_coupling_size_MHz": 15.9, "highest_NQR_line_MHz": 3.38}, "Pd": {"Vzz_1e21_V_per_m2": 0.53, "asymmetry": 0.0, "isotope": "105Pd", "quadrupole_coupling_size_MHz": 8.43, "highest_NQR_line_MHz": 2.53}}}, "ground_state": {"method": "r²SCAN", "program": "our DFT code", "energy_above_hull_meV_per_atom": 0, "magnetic_order": "none"}, "notes_on_the_results": {"notes": ["At Pd, a coarser mesh of k-points may change the gradient by up to a quarter, or by 0.04 × 10²¹ V/m² where it is small.", "The remaining notes are on the crystal's structure and ground state.", "Learned potentials relaxed some other structures of this formula and put them higher, and DFT didn't calculate them, so one may still be lower."]}, "run_times": {"this_property": ["Our DFT code, r²SCAN single point with electric field gradients, 2 runs (24 atoms): 9 s (6×6×6 k-mesh) and 11 s (432 k-points) on 16 vCPUs (AMD EPYC)."]}}